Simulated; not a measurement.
{"film": "Ru", "face": "Ru(0001)", "precursor": "Ru(PF3)5", "co_reactants": ["HCOOH"], "about": "A calculated cycle of thermal atomic layer deposition (ALD), in growth on one face of the film itself, so it says nothing of nucleation on another material. Its values are calculated, and use a measurement only where they say so. The precursor and the process may never have been tried, and volatility wasn't calculated. * marks an adsorbed species, (g) a gas and (s) a solid. Formulas show which atoms are joined, and no multiple bonds.", "caveat": "In rev-vdW-DF2's tests of this slab with Cl, CO and an adatom, a finer k-mesh than the energies' moved an energy of adsorption by up to 0.01 eV (0.5%), a wider cell (where the site was the same) by 0.01 eV (0.6%), and more held layers by 0.07 eV (3.3%), where the percentages are of those energies' mean size.", "series": ["Thermal ALD on Ru(0001) with HCOOH, in which the metal's precursor changes", "Thermal ALD on Ru(0001) from Ru(PF3)5, in which the co-reactant changes", "Thermal ALD from Ru(PF3)5 and HCOOH, in which the film or its face changes"], "conditions": "Ru(PF3)5 at 10 Pa for 2 s, then HCOOH at 100 Pa for 10 s, each followed by 5 s in vacuum.", "method": {"slab": "The slab was cut from the crystal at rev-vdW-DF2's lattice (a = 2.711, c = 4.276 Å), and is 6.4 Å thick, with its lowest 50% of atoms held.", "dft": "Plane-wave PAW DFT in our DFT code. Each adsorbed fragment and each step was calculated alone on a slab about 11 to 14 Å wide. Learned potentials proposed poses and paths, and rev-vdW-DF2 gave the structures and the adsorbates' harmonic vibrations. r²SCAN+rVV10, optB88-vdW and RPBE are single points on those. optB88-vdW is close kin to rev-vdW-DF2, so their agreement shows little. RPBE has no dispersion, and can leave a molecule unbound on those structures, which acts as a false barrier to its landing, so its kinetics means little for bulky precursors.", "network": "The steps were listed by rule: the loss of each ligand, the scissions of small fragments, chosen transfers of H and of ligands, and the ways to volatile products. A step outside that list may be faster. A metal complex or silane that any of our cycles doses is taken only in the pose in which it lands, even where a step makes it on the face. Some have a form that is lower by 0.2 to about 2 eV, so such a step can be far too slow. No step here joins C* to C2*, which can matter. ", "rates": "Harmonic transition-state theory, on the adsorbates' own modes less a saddle's lowest, with those under 50 cm⁻¹ raised to that, and ideal gases with their full entropy. There's no tunnelling, and equivalent paths count once. Diffusion and a molecule's landing in its adsorbed state are assumed to have no barrier. An atom joins or leaves a solid, with no barrier, as a bare adatom. On a flat face a lone one usually lies well above the solid, so the last ligand may leave more easily at a real step or island. A metal atom can also do so with one of the face's O, as at a kink, and in a further run with one halogen. Either can give etching, which may or may not be real. Where DFT's layers of a compound film's own elements, or of Al or Zn, gather into islands, atoms also pass straight between those and the solids, which can speed etching as well as growth, though a step's values are a lone adatom's. Other atoms first have to leave theirs.", "simulation": "Our own mean-field rate equations, with 15 sites a nm² and nothing fitted to measurements, ran from the clean face for up to 100 cycles. Residues can go on building up for thousands, so even a growth that isn't marked as still changing may later fall, or stop. By-products never return, one with a metal, Si or B but no C or H leaves no faster than its vapour pressure in that functional allows (where it isn't also a reactant, and the calculated solids and 100 Pa of O2 can make it up; RPBE's is often many powers of ten above the others', and can give false etching), and the face keeps its structure. In a cycle, residues stay on top and block the face, and a solid that their chemical potentials favour is only noted. The precursor was also run by itself, on the steps that all its cycles on this face share, and once more with its metal's carbides, nitrides, oxides and phosphides free to grow and one atomic layer of the film within reach. Any carbon of its own can also become graphite, with no barrier, in a third such run, and in no other. In those three its own O, and its N except on a nitride, are crowded as its other fragments are. No other solid has a surface of its own, so the model can miss the growth of an oxide that ends a real window. The cycles ended sooner only where they repeated exactly, or were very slow to integrate. Any others are marked as still changing if their deposit varied by over 5% plus 0.005 atoms a nm² in the last 30, unless they swing. A swing's mean can depend on the time steps. Bare foreign adatoms that are under 1e-20 a site name no solid, unless the face also holds islands of them, or bare carbon chains.", "crowding": "A fragment's binding weakens as in DFT's layers of it, or of one with the same two or more atoms other than H, and steeply beyond the densest, which a small cell can make too sharp for a large ligand. Any other, and NH3, is raised by the layer's spreading pressure times its van der Waals footprint, and if it's volatile by at most its binding. Any attraction in DFT's layers is left out, unless single atoms gather into islands. A gas with a calculated vapour pressure counts as volatile above 1e-4 Pa, a sharp switch that can itself start or stop the growth. Only this cycle's own layers lend their curves, so another cycle on this face may crowd the same fragment differently. A molecule that may lie on top of the layer takes almost no room, so one that evaporates slowly can pile up past a layer. A metal complex's saddle is raised as its reactants are, and any other by the mean of its two sides. There are no hydrogen bonds between unlike species, so NH3 and H2O are hindered too much. In 5678 of our rev-vdW-DF2 calculations of a fragment or a saddle in a layer of another, made after this rule was chosen, the mean rise was 0.52 eV, and 0.80 eV by this rule, whose mean error was 0.50 eV (77% of the rises' mean size). 40% of those layers were of O, CO, Cl or F, and 75% on pure metals. A full layer can jam, since a step's products need their whole size in it, which can give a false lack of growth. Growth can be very sensitive to those sizes: making one residue 7% smaller cut one cycle's a hundredfold, and giving fragments that differ only in H their own sizes, in place of one, moved some onsets by over 200 K, in several functionals alike. The model also assumes that H crowds only H, that bare metal atoms crowd only each other, that a co-reactant's own O, N, halogen, Si, B, Al or Zn species crowd only each other (but for O beside a halide or oxide precursor), and that all the rest crowd each other. In DFT's layers those groups do crowd each other. The assumption stands in for a real layer's defects and for reactions on top of it, so the groups' amounts can add up to more than a real face holds. One further run has a single group."}, "checks_against_measurements": ["This model missed our pass mark against published processes (70% of each outcome right, and temperatures within 50 K, better than guessing their median and 75% in order). So did an earlier version, whose cases guided its changes. It ran at its own doses, on flat faces, and is fitted to no case, but wasn't built blind to any. Growth counted, self-limited or not, at any temperature that the paper tried, unless one foreign solid stayed favoured. The figures are rev-vdW-DF2's. Its new cases are too few for a pass. Of 6 processes that grew the metal, it grew it in 3, but all of those are just old cases with one more dose. In 6 that grew an oxide or a nitride, it grew no metal, but nothing else either. For 7 precursors, its temperatures of decomposition were a mean 219 K from the published ones (42% of the absolute temperature; +162 K with its sign), or 120 K (23%; +40 K) if their carbon can become graphite, against 85 K for guessing their median. Many of the published ones are only upper bounds, and one is disputed. On the old cases, which are no test of the changes, it grew the metal in 19 of the 24 that did (RPBE in 4, and rev-vdW-DF2 in 2 if every adsorbate crowds every other), and wrongly in 3 of the 11 that didn't. It was off by 78 K (16%; +58 K) in 18 lowest reported temperatures of growth, against 47 K for guessing, and by 267 K (50%; +255 K) in 8 of decomposition, or 126 K (24%; +37 K) with graphite, against 86 K. Temperatures outside 50 to 650 °C count as those ends, and without graphite 9 of the 15 precursors didn't decompose below 650 °C. Most of the processes that grew the metal burn the ligands of Ru, Rh or Ir, and none confirms the model's growth from a chloride, or of a silicide or an aluminide.", "Against the tabulated enthalpies of 26 whole reactions of 12 precursors (halides, carbonyls and RuO₄), for each molecule of precursor, the mean absolute error was 1.57 eV (47% of the mean size) in rev-vdW-DF2, 1.59 (47%) in r²SCAN+rVV10, 1.94 (57%) in optB88-vdW and 1.76 (52%) in RPBE. Every one was too far uphill in every method, so the methods' spread doesn't show this error. VASP repeated three of them in all but RPBE, and was a further 0.05 to 0.36 eV uphill (2% to 13% of the error). In rev-vdW-DF2, 93 differences between them of over 0.3 eV (5.1 on average) were 15% off, and 95% had the right sign. So rev-vdW-DF2 missed our pass mark (0.5 eV and 15%). For 3 that burn two precursors' ligands, the mean absolute error was 5.53 eV (8.9% of the mean size) in rev-vdW-DF2, 4.46 (7.1%) in r²SCAN+rVV10, 5.67 (9.1%) in optB88-vdW and 4.88 (7.8%) in RPBE. So rev-vdW-DF2 missed our pass mark (the same).", "Against 15 barriers of small molecules on Ru, Rh, Ir and NiAl, derived from measurements (three are those of functionals that match molecular beams, one of them RPBE), the mean absolute error was 0.41 eV (46% of the mean size) in rev-vdW-DF2, 0.50 (55%) in r²SCAN+rVV10, 0.35 (39%) in optB88-vdW and 0.16 (18%) in RPBE. On average rev-vdW-DF2 put the 7 from the gas 0.56 eV (77%) too low, the 5 splittings on the surface 0.29 eV (31%) too low and the 3 recombinations 0.28 eV (22%) too high. In rev-vdW-DF2, 29 differences between them of over 0.2 eV (0.87 on average) were 58% off, and 86% had the right sign. So rev-vdW-DF2 missed our pass mark (0.2 eV and 25%, with differences under 50% off and 85% right in sign). RPBE met it. Trends between faces are barely tested. No measured case had a halogen, a precursor or a large ligand, or was on Mo or a silicide.", "Against 9 binding energies of H, O and small molecules on Ru, Rh and Ir, derived from measurements, the mean absolute error was 0.33 eV (29% of the mean size) in rev-vdW-DF2, 0.49 (43%) in r²SCAN+rVV10, 0.33 (29%) in optB88-vdW and 0.29 (25%) in RPBE. In rev-vdW-DF2, all of them were too strong. RPBE's error is mostly that of NH₃ and two alkanes, which it binds too weakly or not at all. In rev-vdW-DF2, 7 differences between them of over 0.2 eV (0.61 on average) were 25% off, and 100% had the right sign. So rev-vdW-DF2 missed our pass mark (0.2 eV and 25%, with differences under 50% off and 85% right in sign). Trends between faces are barely tested. No measured case had a halogen, a precursor or a large ligand, or was on Mo or a compound."], "this_network": {"fragments": 51, "steps": {"with a saddle": 74, "with no saddle on their lowest proposed path": 2, "dropped, since a fragment of theirs falls apart by itself": 1}, "layers": 14}, "how_steps_are_given": "Each functional's list is the reaction energy and the barrier (electronic, in eV), and log10 of the rate constant per second at 200, 300 and 400 °C. All are for the bare face, and count from reactants that lie apart, so crowding changes them. A rate is the constant times each reactant's coverage, and a landing's is for one site at its dose's pressure. The bonds and the prefactor are rev-vdW-DF2's, and the prefactor goes with the electronic barrier at 300 °C. The lists of fastest steps rank only scissions, chosen transfers and desorption, and not additions or most other reverse steps, which may be faster.", "cycle": {"simulation": "rev-vdW-DF2's at 400 °C", "outcome": "no growth of Ru", "route": "A closed route for one unit of film, which doesn't run at any useful rate. It's pieced together from the commonest steps in any of that simulation's cycles, with a preference for taking up a co-reactant and for ordinary by-products.", "net": {"reaction": "Ru(PF3)5(g) + 15 HCOOH(g) → Ru(s) + 15 CO2(g) + 5 PH3(g) + 15 HF(g)", "electronic energy, and free energy at 200, 300 and 400 °C with each gas at 1 bar, in eV": {"rev-vdW-DF2": [9.54, -4.64, -7.19, -9.76], "r²SCAN+rVV10": [11.57, -2.6, -5.16, -7.72], "optB88-vdW": [9.51, -4.66, -7.22, -9.78], "RPBE": [4.91, -9.26, -11.82, -14.38]}, "agreement": "The functionals agree on the sign at 300 °C, where they differ by up to 6.66 eV, or 85% of its mean size.", "by_other_methods": {"about": "Enthalpy at 298 K, partly from measurement. The gases and the solid's free atoms are in each method, in Gaussians, with rev-vdW-DF2's vibrations. The atoms condense by their elements' measured enthalpies of sublimation (CRC Handbook, 2000), and a compound forms from its elements in rev-vdW-DF2. It has no spin–orbit coupling, whose lowering of a heavy atom would put deposition further downhill. No rate or simulation uses it. Against the tabulated enthalpies of 12 reductions of gaseous halides and oxides by H₂, the mean absolute error was 0.46 eV (20% of the mean size) in ωB97M-V, 0.55 (23%) in ωB97M(2) and 0.35 (15%) in CCSD(T). So ωB97M-V missed our pass mark (0.5 eV and 15%). On the 26 reactions by which the slabs' methods were checked, the mean absolute error was 0.72 eV (21% of the mean size) in ωB97M-V, 0.85 (25%) in ωB97M(2) and 0.32 (9.4%) in CCSD(T). On the 3 that burn ligands, the mean absolute error was 1.68 eV (2.7% of the mean size) in ωB97M-V, 1.68 (2.7%) in ωB97M(2) and 0.32 (2.1%) in CCSD(T) (on the 1 that gave a value). No scored case had Rh or Ir.", "enthalpy_at_25_°C_eV": {"CCSD(T)": 7.1, "ωB97M-V": 8.45, "ωB97M(2)": 7.67}}}, "doses": [{"dose": "Ru(PF3)5", "sum": "Ru(PF3)5(g) → Ru(s) + 15 F* + 5 P*", "steps": [{"step": "Ru(PF3)5(g) → Ru(PF3)5*", "rev-vdW-DF2": [-0.51, 0.0, 3.5, 2.9, 2.4], "r²SCAN+rVV10": [-0.79, 0.0, 3.5, 3.5, 3.5], "optB88-vdW": [-0.74, 0.0, 3.5, 3.5, 3.5], "RPBE": [0.42, 0.42, -6.3, -5.2, -4.5]}, {"step": "Ru(PF3)5* → Ru(PF3)4* + PF3*", "rev-vdW-DF2": [-2.85, 0.44, 6.7, 7.5, 8.1], "r²SCAN+rVV10": [-3.44, 0.15, 9.8, 10.0, 10.2], "optB88-vdW": [-2.67, 0.4, 7.1, 7.8, 8.3], "RPBE": [-1.14, 1.64, -6.1, -3.1, -1.0], "bonds_at_the_saddle": "Ru–P 2.33 Å", "log10_prefactor": 11.4}, {"step": "Ru(PF3)4* → Ru(PF3)3* + PF3*", "rev-vdW-DF2": [-1.27, 0.03, 11.9, 11.9, 11.9], "r²SCAN+rVV10": [-1.18, 0.01, 12.0, 12.1, 12.1], "optB88-vdW": [-1.29, 0.05, 11.7, 11.7, 11.8], "RPBE": [-1.86, 0.07, 11.4, 11.5, 11.6], "bonds_at_the_saddle": "Ru–P 2.37 Å", "log10_prefactor": 12.2}, {"step": "Ru(PF3)3* → Ru(PF3)2* + PF3*", "rev-vdW-DF2": [-0.15, 0.42, 8.2, 8.9, 9.5], "r²SCAN+rVV10": [-0.29, 0.38, 8.6, 9.3, 9.8], "optB88-vdW": [-0.1, 0.4, 8.3, 9.0, 9.6], "RPBE": [0.03, 0.57, 6.5, 7.5, 8.3], "bonds_at_the_saddle": "Ru–P 3.30 Å", "log10_prefactor": 12.6}, {"step": "Ru(PF3)2* → Ru(PF3)* + PF3*", "rev-vdW-DF2": [-0.6, 8.4, 9.1, 9.6], "r²SCAN+rVV10": [-0.61, 0.47, 7.4, 8.3, 8.9], "optB88-vdW": [-0.58, 0.35, 8.8, 9.4, 9.9], "RPBE": [-0.52, 0.31, 9.1, 9.7, 10.1], "bonds_at_the_saddle": "Ru–P 3.33 Å", "log10_prefactor": 12.5}, {"step": "Ru(PF3)* → Ru* + PF3*", "rev-vdW-DF2": [-0.04, 0.44, 8.1, 8.9, 9.5], "r²SCAN+rVV10": [0.0, 0.52, 7.3, 8.3, 8.9], "optB88-vdW": [-0.04, 0.46, 7.9, 8.8, 9.4], "RPBE": [-0.13, 0.47, 7.9, 8.7, 9.3], "bonds_at_the_saddle": "Ru–F 3.34 Å", "log10_prefactor": 12.8}, {"step": "PF3* → PF2* + F*", "times": "5", "rev-vdW-DF2": [-0.05, 0.91, 3.2, 4.9, 6.1], "r²SCAN+rVV10": [-0.09, 0.92, 3.1, 4.8, 5.9], "optB88-vdW": [-0.01, 0.94, 2.9, 4.6, 5.8], "RPBE": [0.13, 1.07, 1.5, 3.5, 4.9], "bonds_at_the_saddle": "F–P 2.11 Å", "log10_prefactor": 12.9}, {"step": "PF2* → PF* + F*", "times": "5", "rev-vdW-DF2": [-0.2, 0.62, 6.5, 7.6, 8.4], "r²SCAN+rVV10": [-0.28, 0.7, 5.6, 6.9, 7.8], "optB88-vdW": [-0.19, 0.62, 6.5, 7.7, 8.5], "RPBE": [-0.06, 0.73, 5.4, 6.7, 7.6], "bonds_at_the_saddle": "P–F 2.14 Å", "log10_prefactor": 13.1}, {"step": "PF* → F* + P*", "times": "5", "rev-vdW-DF2": [0.04, 0.87, 4.0, 5.6, 6.7], "r²SCAN+rVV10": [-0.04, 0.96, 3.0, 4.8, 6.0], "optB88-vdW": [-0.01, 0.82, 4.6, 6.1, 7.1], "RPBE": [0.21, 0.98, 2.9, 4.7, 5.9], "bonds_at_the_saddle": "F–P 2.16 Å", "log10_prefactor": 13.3}, {"step": "Ru* → Ru(s)", "reaction_energy_eV": {"rev-vdW-DF2": -1.34, "r²SCAN+rVV10": -1.37, "optB88-vdW": -1.26, "RPBE": -1.24}}]}, {"dose": "HCOOH", "sum": "15 HCOOH(g) + 15 F* + 5 P* → 15 CO2(g) + 5 PH3(g) + 15 HF(g)", "steps": [{"step": "HCOOH(g) → HCOOH*", "times": "15", "rev-vdW-DF2": [-0.84, 0.0, 5.1, 5.0, 5.0], "r²SCAN+rVV10": [-1.02, 0.0, 5.1, 5.0, 5.0], "optB88-vdW": [-0.86, 0.0, 5.1, 5.0, 5.0], "RPBE": [-0.19, 0.0, 3.1, 2.9, 2.8]}, {"step": "HCOOH* → HCOO* + H*", "times": "15", "rev-vdW-DF2": [-1.07, 0.31, 11.7, 12.0, 12.2], "r²SCAN+rVV10": [-1.23, 0.32, 11.6, 11.9, 12.1], "optB88-vdW": [-1.06, 0.33, 11.6, 11.9, 12.1], "RPBE": [-0.86, 10.9, 11.4, 11.7], "bonds_at_the_saddle": "O–H 1.45 Å", "log10_prefactor": 14.7}, {"step": "HCOO* → CO2* + H*", "times": "15", "rev-vdW-DF2": [0.19, 0.72, 6.8, 7.8, 8.6], "r²SCAN+rVV10": [0.12, 0.65, 7.5, 8.4, 9.1], "optB88-vdW": [0.33, 0.85, 5.4, 6.7, 7.6], "RPBE": [0.35, 0.86, 5.3, 6.6, 7.6], "bonds_at_the_saddle": "C–H 1.45 Å", "log10_prefactor": 14.2}, {"step": "CO2* → CO2(g)", "times": "15", "rev-vdW-DF2": [0.5, 0.5, 10.9, 11.8, 12.4], "r²SCAN+rVV10": [0.74, 0.74, 8.3, 9.7, 10.6], "optB88-vdW": [0.45, 0.45, 11.4, 12.2, 12.8], "RPBE": [-0.37, 0.0, 13.0, 13.1, 13.1], "log10_prefactor": 16.2}, {"step": "H* + P* → PH*", "times": "5", "rev-vdW-DF2": [0.6, 0.72, 5.9, 7.3, 8.2], "r²SCAN+rVV10": [0.63, 0.82, 4.9, 6.4, 7.5], "optB88-vdW": [0.57, 0.71, 6.1, 7.4, 8.3], "RPBE": [0.51, 0.65, 6.7, 7.9, 8.8], "bonds_at_the_saddle": "P–H 1.91 Å", "log10_prefactor": 13.6}, {"step": "PH* + H* → PH2*", "times": "5", "rev-vdW-DF2": [0.68, 0.91, 2.8, 4.6, 5.8], "r²SCAN+rVV10": [0.76, 0.99, 2.0, 3.9, 5.2], "optB88-vdW": [0.69, 0.83, 3.6, 5.2, 6.4], "RPBE": [0.66, 0.81, 3.8, 5.4, 6.5], "bonds_at_the_saddle": "P–H 1.45 Å", "log10_prefactor": 12.6}, {"step": "PH2* + H* → PH3*", "times": "5", "rev-vdW-DF2": [1.2, 1.25, -2.1, 0.5, 2.4], "r²SCAN+rVV10": [1.35, 1.39, -3.6, -0.7, 1.4], "optB88-vdW": [0.98, 1.06, -0.1, 2.2, 3.8], "RPBE": [0.95, 1.06, 0.0, 2.3, 3.9], "bonds_at_the_saddle": "P–H 1.44 Å", "log10_prefactor": 11.5}, {"step": "PH3* → PH3(g)", "times": "5", "rev-vdW-DF2": [1.64, 1.64, -1.2, 1.6, 3.6], "r²SCAN+rVV10": [1.85, 1.85, -3.4, -0.2, 2.0], "optB88-vdW": [1.61, 1.61, -0.8, 1.9, 3.8], "RPBE": [1.07, 1.07, 4.9, 6.6, 7.9], "log10_prefactor": 16.0}, {"step": "OH* + F* → HF* + O*", "times": "15", "rev-vdW-DF2": [0.06, 0.2, 11.2, 11.4, 11.5], "r²SCAN+rVV10": [0.14, 0.28, 10.3, 10.7, 10.9], "optB88-vdW": [0.09, 0.21, 11.0, 11.2, 11.4], "RPBE": [-0.1, 0.15, 11.8, 11.8, 11.9], "bonds_at_the_saddle": "F–H 1.18 Å, H–O 1.22 Å", "log10_prefactor": 13.1}, {"step": "HF* → HF(g)", "times": "15", "rev-vdW-DF2": [0.22, 0.22, 11.9, 12.2, 12.3], "r²SCAN+rVV10": [0.33, 0.33, 10.7, 11.2, 11.5], "optB88-vdW": [0.23, 0.23, 11.7, 12.0, 12.2], "RPBE": [-0.04, 0.0, 13.0, 13.1, 13.1], "log10_prefactor": 14.1}, {"step": "H* + O* → OH*", "times": "15", "rev-vdW-DF2": [0.73, 1.64, -3.7, -0.7, 1.5], "r²SCAN+rVV10": [0.81, 1.77, -5.1, -1.8, 0.5], "optB88-vdW": [0.7, 1.64, -3.7, -0.7, 1.5], "RPBE": [0.67, 1.62, -3.5, -0.5, 1.6], "bonds_at_the_saddle": "O–H 1.33 Å", "log10_prefactor": 13.8}]}]}, "competing_reactions": {"fastest_steps_of_each_reactant_and_ligand": {"Ru(PF3)5*": [{"step": "Ru(PF3)5* → Ru(PF3)5(g)", "rev-vdW-DF2": [0.51, 0.51, 13.0, 13.1, 13.1], "r²SCAN+rVV10": [0.79, 0.79, 10.0, 11.2, 12.1], "optB88-vdW": [0.74, 0.74, 10.5, 11.6, 12.4], "RPBE": [-0.42, 0.0, 13.0, 13.1, 13.1], "log10_prefactor": 17.5}, {"step": "Ru(PF3)5* → Ru(PF3)4* + PF3*", "values": "as above"}], "HCOOH*": [{"step": "HCOOH* → HCOO* + H*", "values": "as above"}, {"step": "HCOOH* → COOH* + H*", "rev-vdW-DF2": [-0.73, 0.22, 10.9, 11.1, 11.2], "r²SCAN+rVV10": [-0.86, 0.06, 12.6, 12.6, 12.5], "optB88-vdW": [-0.64, 0.34, 9.6, 10.1, 10.4], "RPBE": [-0.55, 0.55, 7.4, 8.3, 8.8], "bonds_at_the_saddle": "C–H 1.35 Å", "log10_prefactor": 13.1}, {"step": "HCOOH* → HCO* + OH*", "rev-vdW-DF2": [-0.51, 0.26, 9.7, 10.1, 10.4], "r²SCAN+rVV10": [-0.65, 0.23, 10.1, 10.4, 10.7], "optB88-vdW": [-0.46, 0.25, 9.8, 10.2, 10.5], "RPBE": [-0.05, 0.57, 6.5, 7.4, 8.1], "bonds_at_the_saddle": "C–O 1.95 Å", "log10_prefactor": 12.4}, {"step": "HCOOH* → HCOOH(g)", "rev-vdW-DF2": [0.84, 0.84, 8.0, 9.4, 10.4], "r²SCAN+rVV10": [1.02, 1.02, 6.1, 7.8, 9.0], "optB88-vdW": [0.86, 0.86, 7.7, 9.2, 10.2], "RPBE": [0.19, 0.19, 13.0, 13.1, 13.1], "log10_prefactor": 16.8}], "PF3*": [{"step": "PF3* → PF2* + F*", "values": "as above"}, {"step": "PF3* → PF3(g)", "rev-vdW-DF2": [1.81, 1.81, -1.8, 1.3, 3.5], "r²SCAN+rVV10": [2.24, 2.24, -6.4, -2.5, 0.3], "optB88-vdW": [1.8, 1.8, -1.7, 1.5, 3.6], "RPBE": [1.21, 1.21, 4.6, 6.6, 8.0], "log10_prefactor": 17.2}]}, "the_precursor_alone": {"about": "One dose and purge of the precursor on the clean face at 400 °C, in rev-vdW-DF2's simulation.", "gases_given_off_less_taken_up_per_nm2": {"Ru(PF3)5(g)": -0.051}, "left_on_each_nm2": {"F*": 0.75, "P*": 0.24}, "one_of_its_routes": "Ru(PF3)5(g) → Ru(s) + 15 F* + 5 P*", "steps": [{"step": "Ru(PF3)5(g) → Ru(PF3)5*", "values": "as above"}, {"step": "Ru(PF3)5* → Ru(PF3)4* + PF3*", "values": "as above"}, {"step": "Ru(PF3)4* → Ru(PF3)3* + PF3*", "values": "as above"}, {"step": "Ru(PF3)3* → Ru(PF3)2* + PF3*", "values": "as above"}, {"step": "Ru(PF3)2* → Ru(PF3)* + PF3*", "values": "as above"}, {"step": "Ru(PF3)* → Ru* + PF3*", "values": "as above"}, {"step": "PF3* → PF2* + F*", "times": "5", "values": "as above"}, {"step": "PF2* → PF* + F*", "times": "5", "values": "as above"}, {"step": "PF* → F* + P*", "times": "5", "values": "as above"}, {"step": "Ru* → Ru(s)", "values": "as above"}]}, "by_thermodynamics": {"about": "Each reactant's most favourable overall reaction by itself or with the film, whatever its rate, among the calculated solids and this network's gases, by rev-vdW-DF2's free energy at 300 °C.", "Ru(PF3)5": {"reaction": "Ru(PF3)5(g) → Ru(s) + 5 PF3(g)", "electronic energy, and free energy at 200, 300 and 400 °C with each gas at 1 bar, in eV": {"rev-vdW-DF2": [2.3, -1.19, -1.85, -2.49], "r²SCAN+rVV10": [3.52, 0.03, -0.62, -1.26], "optB88-vdW": [2.31, -1.18, -1.83, -2.47], "RPBE": [1.59, -1.9, -2.55, -3.19]}, "agreement": "The functionals agree on the sign at 300 °C, where they differ by up to 1.93 eV, or 113% of its mean size."}, "HCOOH": {"reaction": "HCOOH(g) → 3/4 CO2(g) + 1/4 CH4(g) + 1/2 H2O(g)", "electronic energy, and free energy at 200, 300 and 400 °C with each gas at 1 bar, in eV": {"rev-vdW-DF2": [-0.48, -0.78, -0.84, -0.9], "r²SCAN+rVV10": [-0.51, -0.81, -0.87, -0.93], "optB88-vdW": [-0.5, -0.8, -0.86, -0.92], "RPBE": [-0.62, -0.92, -0.98, -1.04]}, "agreement": "The functionals agree on the sign at 300 °C, where they differ by up to 0.14 eV, or 16% of its mean size."}}, "decomposition_in_the_gas": {"method": "Single points in Gaussian bases in our DFT code, on PBE0-D3(BJ) structures, for the single steps that a search with the learned potential OrbMol-v2 found likeliest. Saddles have transition-state theory's rates, and bonds that break without one a ceiling, from rejoining at every collision. The rates are for 10 Pa of the vapour in 100 Pa of N2, and are forward ones alone, so less is lost where the products rejoin. Surfaces, chains and routes of several steps aren't counted, and can be far faster. Against 5 measured rates of silanes' and aluminium alkyls' eliminations at high pressure, the rates were off by a mean factor of 18.1 in ωB97M-V, 19.8 in PBE0-D3(BJ) and 86.0 in r²SCAN-D4. As free-energy barriers, in ωB97M-V, 8 differences between them of over 0.2 eV (0.68 on average) were 29% off, and 100% had the right sign. So ωB97M-V missed our pass mark (tenfold, with differences under 50% off and 85% right in sign). No transition metal's rate was checked, nor the slowing at low pressure. These rates aren't in the simulation.", "Ru(PF3)5": {"fastest_at_400_°C": "Ru(PF3)5 → Ru(PF3)4 + PF3", "log10 of a ceiling on the calculated channels' forward rate per second at 200, 300 and 400 °C": {"ωB97M-V": [0.1, 3.6, 5.9], "PBE0-D3(BJ)": [-0.6, 3.0, 5.4], "r²SCAN-D4": [-0.4, 3.1, 5.6], "ωB97M(2)": [-1.1, 2.5, 5.1], "CCSD(T)": [0.0, 3.5, 5.9]}}, "HCOOH": {"fastest_at_400_°C": "HCOOH → H2O + CO", "log10 of the calculated channels' forward rate per second at 200, 300 and 400 °C": {"ωB97M-V": [-18.4, -13.1, -9.4], "PBE0-D3(BJ)": [-18.0, -12.8, -9.1], "r²SCAN-D4": [-16.7, -11.7, -8.2], "ωB97M(2)": [-18.3, -13.0, -9.3], "CCSD(T)": [-18.4, -13.1, -9.3]}}}}, "simulated_growth": {"about": "Simulated every 25 °C. Growth is the metal's atoms a nm² in the last cycle, and counts from 0.15. It's unlimited, as in chemical vapour deposition, if it's over 30 or if a dose of the precursor by itself still deposits over a quarter as much after 200 to 1,900 s of it, on the shared steps, which lack any traps or routes that this cycle's add. That deposit may then still be changing, by tenfold or more. What one reactant deposits otherwise is named at about that share, and etching is a net loss of the metal. Such rates assume an endless supply of gas. Self-limited growth needn't be saturated, since the cycle may clear the residues that stop a reactant by itself. A window is where growth is self-limited, the metal's share of the deposit is within 9 at.% of the film's, the precursor doesn't go on depositing with its residues, and no foreign solid is named. One is named only if it's favoured at the end of every dose (in unlimited growth, of the precursor's), among the elements and the incomplete set of compounds, nearly all binary, that were calculated. The face also has to hold over one atom a nm² of each of its foreign elements, even if only in whole ligands, so a solid may be favoured within a window too. Of several, the one that gains most for each of its atoms is named, though another may be more stable. All four functionals put every checked deposition from a halide, a carbonyl or RuO4 too far uphill, by about half of its enthalpy's mean size, so a lack of growth, or etching, may be false even where they agree.", "rev-vdW-DF2": {"outcomes": {"50 to 650 °C": "no growth of Ru"}, "°C": [100, 150, 200, 250, 300, 350, 400], "Ru in a cycle": [0, 0, 0, 0, 0, 0, 0], "Ru from the precursor alone": [0, 0, 0, 0, 0, 0, 0.0098], "at_400_°C_where_the_cycles_give_no_growth": {"left_on_each_nm2": {"O*": 3.9, "P*": 1.9}, "most_limiting_step": "The face is still slowly filling with P, of which the doses remove less than they bring."}}, "r²SCAN+rVV10": {"outcomes": {"50 to 650 °C": "no growth of Ru"}, "°C": [100, 150, 200, 250, 300, 350, 400], "Ru in a cycle": [0, 0, 0, 0, 0, 0, 0], "Ru from the precursor alone": [0, 0, 0, 0, 0.005, 0.017, 0.05], "at_400_°C_where_the_cycles_give_no_growth": {"left_on_each_nm2": {"O*": 8.4, "P*": 5.2}, "most_limiting_step": "The face is still slowly filling with P, of which the doses remove less than they bring."}}, "optB88-vdW": {"outcomes": {"50 to 100 °C": "no growth of Ru", "125 to 175 °C": "no growth of Ru, with solid C favoured", "200 to 650 °C": "no growth of Ru"}, "°C": [100, 150, 200, 250, 300, 350, 400], "Ru in a cycle": [0, 0, 0, 0, 0, 0, 0], "Ru from the precursor alone": [0, 0, 0, 0.0085, 0.038, 0.11, 0.23], "still_changing_in_the_last_cycle": "525 to 650 °C", "at_400_°C_where_the_cycles_give_no_growth": {"left_on_each_nm2": {"O*": 6.7, "P*": 4.0}, "most_limiting_step": "The face is still slowly filling with P, of which the doses remove less than they bring."}}, "RPBE": {"outcomes": {"50 to 650 °C": "no growth of Ru"}, "°C": [100, 150, 200, 250, 300, 350, 400], "Ru in a cycle": [0, 0, 0, 0, 0, 0, 0], "Ru from the precursor alone": [0, 0, 0, 0, 0, 0, 0], "at_400_°C_where_the_cycles_give_no_growth": {"left_on_each_nm2": {"O*": 6.8}}}, "rev-vdW-DF2, if every adsorbate crowds every other": {"50 to 650 °C": "no growth of Ru"}}, "one_simulated_cycle": {"about": "Cycle 100 of rev-vdW-DF2's simulation at 400 °C, on each nm². Only the largest amounts are given.", "doses": [{"dose": "Ru(PF3)5", "gases_given_off_less_taken_up": {}, "left_after_its_purge": {"O*": 3.9, "P*": 1.9}}, {"dose": "HCOOH", "gases_given_off_less_taken_up": {"HCOOH(g)": -4800000, "CO2(g)": 4600000, "H2(g)": 4600000, "CO(g)": 210000, "H2O(g)": 210000, "HF(g)": 0.013}, "left_after_its_purge": {"O*": 3.9, "P*": 1.9}}]}, "simulated_window_up_to_400_°C": {"rev-vdW-DF2": "none", "r²SCAN+rVV10": "none", "optB88-vdW": "none", "RPBE": "none", "agreement": "No functional has one.", "rev-vdW-DF2, if every adsorbate crowds every other": "none"}}